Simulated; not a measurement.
{"formula": "Ru2SeS3", "space_group": "P2_1", "property": "core-level binding energy in X-ray photoemission", "of": {"line": "Ru 3d5/2"}, "method": {"name": "HSE06 without the valence electrons' spin–orbit coupling, with a core electron taken out of one atom in a supercell of 48 atoms, and the valence electrons relaxed (ΔSCF)", "program": "dft", "known_error": "In our tests without moments, this calculation in HSE06 put 15 measured lines of elements past Ti too low by 0.4 to 2.8 eV, so only differences between one element's crystals should be set against measurements."}, "notes": ["The hole leaves the supercell charged. The DFT code adds 0.15 eV for its periodic images, with the electrons' permittivity of 14.8 to 15.2 that it gives in r²SCAN.", "Counted from the valence band's top, an energy tells as much of that top as of the atom's charge, and a spectrum that is counted from the Fermi level would lie higher.", "The sites of Ru are numbered as the structure lists them, and a value without a site is the mean over its atoms.", "The energies are the calculation's own, with no measured line to set their scale. In the supercell, the DFT code's search for a lower state of the electrons was off. Satellites, vibrations and surfaces are left out."], "values": {"binding_energy_from_the_valence_band_top_eV": 277.38, "binding_energy_from_the_valence_band_top_by_site_eV": {"Ru1": 277.35, "Ru2": 277.41}, "counted_from": "the valence band's top"}, "structure": {"cell": {"a": 5.72, "b": 5.721, "c": 5.724, "beta": 90.69}, "sites": [["Ru", "2a", -0.0001, 0, 0.2594], ["Ru", "2a", 0.4925, 0.5082, 0.2515], ["Se", "2a", 0.1172, 0.8889, 0.8667], ["S", "2a", 0.1155, 0.6205, 0.3681], ["S", "2a", 0.3869, 0.1188, 0.3642], ["S", "2a", 0.3878, 0.3928, 0.8591]], "relaxed_in": "r²SCAN", "starting_structure": "a calculated one from the Materials Project"}, "ground_state": {"method": "r²SCAN", "program": "dft", "energy_above_hull_meV_per_atom": 25, "magnetic_order": "none"}, "notes_on_the_results": {"notes": ["The same calculation in plain r²SCAN gives a mean of 279.63 eV. Part of that difference is the core's own, and alike in all of the element's crystals.", "The remaining notes are on the crystal's structure and ground state.", "At its size, the gap in r²SCAN is typically 20 to 40% too narrow, by our tests, and can be under half the real one."]}, "run_times": {"this_property": ["HSE06 single point (12 atoms, 64 k-points): 25 s on 16 vCPUs (AMD EPYC).", "r²SCAN DFPT permittivity and Born charges with their ground state (12 atoms, 180 k-points, further k-points of its own for the field's response): 41 s on 16 vCPUs (AMD EPYC).", "pydefect, image-charge correction: 2 s on 4 vCPUs (AMD EPYC).", "HSE06 ΔSCF core-level binding energy from a ground state and a spin-polarised core-hole run, 2 runs (48 atoms, 16 k-points): 28 to 53 min each on 32 vCPUs (AMD EPYC).", "r²SCAN single point (12 atoms, 64 k-points): 12 s on 4 vCPUs (AMD EPYC).", "r²SCAN ΔSCF core-level binding energy from a ground state and a spin-polarised core-hole run, 2 runs (48 atoms, 16 k-points): 1.9 to 2.0 min each on 16 vCPUs (AMD EPYC).", "Together these used 44 vCPU-hours."]}}